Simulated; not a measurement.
{"formula": "Pb2CdI6", "space_group": "P-31m", "property": "lattice thermal conductivity", "of": {"temperature_K": 300}, "method": {"name": "the phonons' Boltzmann equation with three-phonon, four-phonon and isotope scattering, and wave-like tunnelling between branches, on forces from r²SCAN+rVV10", "program": "The DFT code, phono3py 4.13 and FourPhonon 1.3, with our own scripts for the force constants", "known_error": "In our test of r²SCAN+rVV10 near 300 K on 14 crystals of layers or chains, and none of molecules, it was typically a factor of 1.4 from the measured value, and mostly too high."}, "notes": ["The crystal is taken as perfectly ordered, and any mixing of its elements on one kind of site, as in a solid solution, would usually lower the conductivity, and greatly if their masses differ widely.", "The conductivity is a mean over directions, for the perfect lattice as it is at 0 K, whether or not that survives to this temperature.", "The force constants were fitted to the forces in 100 randomly displaced supercells, with Born charges found by perturbation theory with r²SCAN.", "Across weak bonds the value is the least sure: in three layered crystals, other random supercells moved it by 11 to 24%, and the ratio of the best direction to the worst by up to 37%.", "The strongest bonds set the cubic forces' share, which says little of a loosely held atom.", "The carriers' medians are weighted by the heat that each mode carries, and that of the free path needn't be the product of the other two. These medians follow whichever modes still carry the heat, so more scattering can raise them.", "The carriers' speed along a direction is only its part that way, and the figures that name no direction are of the mean.", "Branches are counted from the lowest at each wavevector.", "The phonons' mesh has 1,331 wavevectors, and a listed mode's share of the heat is that of all its equivalent wavevectors together. The modes nearest Γ also stand for the longer waves that the mesh misses, so their shares, and those of the lowest frequencies, depend on the mesh. The four-phonon rates are sampled at random, so the lifetime and share of a mode that is scattered mostly that way can be far off.", "Tunnelling between branches is in the conductivity, and is left out of the shares of the heat and of the medians.", "Wavevectors q are in the reciprocal axes of the conventional cell.", "The vibrations are calculated without spin–orbit coupling, which can shift them with such heavy atoms.", "The remaining notes are on the crystal's structure and ground state.", "Without spin–orbit coupling, the gap in r²SCAN+rVV10 of a halide of Tl or Pb is typically about 10% too narrow.", "With spin–orbit coupling a gap in r²SCAN+rVV10 is usually too narrow, so it needn't be nearer the real one than the gap without."], "caution": "Some of these results are doubtful; see the notes after them.", "structure": {"cell": {"a": 7.752, "c": 7.023}, "sites": [["Pb", "2c", "1/3", "2/3", 0], ["Cd", "1a", 0, 0, 0], ["I", "6k", 0.3127, 0, 0.2576]], "relaxed_in": "r²SCAN+rVV10", "starting_structure": "a calculated one, made by putting other elements into a structure from the Materials Project or the Crystallography Open Database and relaxing it with the learned potential PET-OMat"}, "values": {"conductivity_W_per_m_K": 0.64, "conductivity_by_axis_W_per_m_K": {"a": 0.79, "b": 0.79, "c": 0.34}, "isotopically_pure_conductivity_W_per_m_K": 0.64, "conductivity_in_100_nm_grains_W_per_m_K": 0.51, "conductivity_by_axis_within_one_100_nm_grain_W_per_m_K": {"a": 0.64, "b": 0.64, "c": 0.26}, "frequency_below_which_heat_is_carried_in_100_nm_grains_cm-1": {"50%": 22, "90%": 53}, "percent_of_heat_by_the_lowest_three_branches_in_100_nm_grains": 57, "lattice_thermal_diffusivity_mm2_per_s": 0.64, "isochoric_heat_capacity_MJ_per_m3_K": 1.01, "heat_carriers": {"median_free_path_nm": 16, "median_speed_km_per_s": 1.2, "median_lifetime_ps": 11, "percent_of_heat_capacity_that_carries_half_the_heat": 1.4}, "heat_carriers_along_the_best_direction": {"median_speed_km_per_s": 0.95, "median_lifetime_ps": 11, "percent_of_heat_capacity_that_carries_half_the_heat": 0.93}, "heat_carriers_along_the_worst_direction": {"median_speed_km_per_s": 0.78, "median_lifetime_ps": 22, "percent_of_heat_capacity_that_carries_half_the_heat": 0.39}, "frequency_below_which_heat_is_carried_cm-1": {"50%": 18, "90%": 42}, "percent_of_heat_by_frequency_cm-1": {"0 to 10": 19, "10 to 20": 36, "20 to 30": 20, "30 to 40": 13, "40 to 50": 4, "50 to 60": 1, "60 to 70": 0, "70 to 80": 2, "80 to 90": 1, "over 90": 4}, "percent_of_heat_by_branch": {"1": 24, "2": 22, "3": 18, "4": 13, "5": 4, "6": 5, "7 to 27": 14}, "modes_that_carry_the_most_heat": [{"branch": 3, "at": "q = (1/11, 0, 0)", "equivalent_wavevectors": 6, "frequency_cm-1": 10, "speed_km_per_s": 2.3, "lifetime_ps": 66, "percent_of_heat": 5.8}, {"branch": 1, "at": "q = (1/11, 0, 1/11)", "equivalent_wavevectors": 12, "frequency_cm-1": 7, "speed_km_per_s": 1.4, "lifetime_ps": 75, "percent_of_heat": 4.3}, {"branch": 3, "at": "q = (1/11, 0, 1/11)", "equivalent_wavevectors": 12, "frequency_cm-1": 12, "speed_km_per_s": 2.0, "lifetime_ps": 31, "percent_of_heat": 3.8}, {"branch": 2, "at": "q = (1/11, 0, 1/11)", "equivalent_wavevectors": 12, "frequency_cm-1": 7, "speed_km_per_s": 1.2, "lifetime_ps": 72, "percent_of_heat": 3.0}, {"branch": 2, "at": "q = (1/11, 0, 0)", "equivalent_wavevectors": 6, "frequency_cm-1": 6, "speed_km_per_s": 1.4, "lifetime_ps": 76, "percent_of_heat": 2.5}, {"branch": 3, "at": "q = (0, 0, 1/11)", "equivalent_wavevectors": 2, "frequency_cm-1": 8, "speed_km_per_s": 1.7, "lifetime_ps": 110, "percent_of_heat": 1.9}, {"branch": 1, "at": "q = (1/11, 0, 0)", "equivalent_wavevectors": 6, "frequency_cm-1": 4, "speed_km_per_s": 0.86, "lifetime_ps": 140, "percent_of_heat": 1.7}, {"branch": 1, "at": "q = (1/11, 0, 2/11)", "equivalent_wavevectors": 12, "frequency_cm-1": 9, "speed_km_per_s": 1.1, "lifetime_ps": 38, "percent_of_heat": 1.1}], "heat_capacity_weighted_anharmonic_linewidth_percent_of_frequency": 7.5, "cubic_forces_at_classical_thermal_displacements_percent_of_harmonic": 26, "four_phonon_percent_of_heat_carrying_phonons_scattering": 16, "tunnelling_percent_of_conductivity": 15}, "ground_state": {"method": "r²SCAN+rVV10", "program": "dft", "energy_above_hull_meV_per_atom": 11, "magnetic_order": "none"}, "notes_on_the_results": {"notes": ["The conductivity would be 19% higher without four-phonon scattering, and 2% lower in the relaxation-time approximation.", "Our own correction for the longest sound waves, which phono3py's mesh samples poorly, gives 8% of the conductivity.", "The grains' walls are taken to scatter every phonon. The conductivity in grains includes 0.09 W/(m K) of tunnelling, which was calculated again with the walls' scattering added to the modes' widths. The values by axis within one grain include tunnelling.", "Tunnelling isn't calculated again for the mean values without four-phonon scattering and with one isotope of each element, but is held at 0.09 W/(m K).", "By the fitted force constants, the lowest optical mode at Γ is 16 cm⁻¹, with 60% of its kinetic energy on I and 40% on Pb; and the lowest mode of the waves that double the cell, at A, is 13 cm⁻¹, moving the atoms mostly perpendicular to c, with 53% of its kinetic energy on I, 35% on Pb and 11% on Cd. Under 40 cm⁻¹ the fit can be off by tens of cm⁻¹, and can hide a weak instability. A mode can be low because its atoms are heavy, so these shares needn't show which atom is held most loosely.", "At 300 K its phonons are strongly damped. Heat then also shifts their frequencies, which is left out, and can change the value by a third or more.", "A separate calculation of its harmonic spectrum, by frozen waves, found no imaginary mode at its own wavevectors."]}, "run_times": {"this_property": ["Drawing of randomly displaced supercells: 1 s on 4 vCPUs (AMD EPYC).", "r²SCAN+rVV10 single point, 86 runs: from 5 s (36 atoms, 4 k-points) to 16 s (45 atoms, 2×2×2 k-mesh) on 16 vCPUs (AMD EPYC), summing to 11 min.", "r²SCAN+rVV10 single point, 18 runs: from 7 s (27 atoms, 2 k-points) to 13 s (36 atoms, 2 k-points) on 4 vCPUs (AMD EPYC), summing to 3.4 min.", "r²SCAN DFPT permittivity and Born charges with their ground state (9 atoms, 4×4×4 k-mesh, further k-points of its own for the field's response): 16 s on 16 vCPUs (AMD EPYC).", "phono3py and FourPhonon, phonon Boltzmann transport with three-phonon scattering and randomly sampled four-phonon processes, after a fit of force constants to given forces (9 atoms, 1,331 three-phonon q-points): 3.6 min on 16 vCPUs (Intel Xeon).", "Together these used 4.1 vCPU-hours."]}}